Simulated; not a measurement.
{"formula": "FeIr3", "space_group": "C2/m", "property": "electric field gradients and quadrupole couplings", "method": {"name": "r²SCAN", "program": "our DFT code", "known_error": "In our tests on 74 crystals, none a known magnet or with a U, 83 quadrupole couplings lay typically 10% from the measured ones, but small ones can be far off, and in four salts with nearly degenerate d orbitals Fe's Mössbauer splittings were mostly 1.6 to 3 times too large."}, "notes": ["The gradients are for atoms at rest. Vzz is the tensor's principal value of largest size. A coupling is the size of eQVzz/h, for the isotope's tabulated quadrupole moment Q (Stone, IAEA, INDC(NDS)-0833, 2021). A site's number counts its element's sites in the structure's order. The gradients are calculated with harder PAW data than usual, which can change the gradients at elements other than Ir by about a tenth.", "Spin–orbit coupling is left out, which can move the gradients at and beside Ir. In our tests it moved some heavy elements' by next to nothing, and Bi's in Bi₂Se₃ by over half.", "The remaining notes are on the crystal's structure and ground state.", "r²SCAN puts the magnetic metals Cr, Fe and Co too low in energy beside many of their compounds, so one that has been made can seem unstable, most of all where that element is among its competing phases.", "r²SCAN can give a metal moments that are too large, or that the real one lacks, and can choose the wrong order."], "caution": "Some of these results are doubtful; see the notes after them.", "values": {"sites": {"Fe": {"Vzz_1e21_V_per_m2": -1.26, "asymmetry": 0.45}}}, "structure": {"cell": {"a": 8.915, "b": 2.712, "c": 4.642, "beta": 100.72}, "sites": [["Fe", "2a", 0, 0, 0], ["Ir", "2d", 0, 0.5, 0.5], ["Ir", "4i", 0.251, 0, 0.7518]], "relaxed_in": "r²SCAN", "starting_structure": "a calculated one from the Alexandria database"}, "ground_state": {"method": "r²SCAN", "program": "our DFT code", "energy_above_hull_meV_per_atom": 17, "magnetic_order": "antiferromagnetic"}, "notes_on_the_results": {"notes": ["At Ir2, a coarser mesh of k-points changes the gradient by 20%.", "By Löwdin's projections, Ir1's d orbitals hold 7.95 electrons, and dxy + dx²−y² − (dxz + dyz)/2 − dz² is +0.09, with z along the axis of Vzz; Ir2's d orbitals hold 7.93 electrons, and dxy + dx²−y² − (dxz + dyz)/2 − dz² is +0.03, with z along the axis of Vzz. These counts move charge from anions to cations, so they compare only between sites with like neighbours, and to about 0.03 electron. A positive imbalance makes Vzz more positive, but uneven p orbitals, which aren't counted, often outweigh it.", "The gradient at Ir1 and Ir2 is less sure than the known error says. In our repeats of gradients over 0.3 × 10²¹ V/m² that passed our other checks, our DFT code's and VASP's sizes differed by over a quarter at 17 of 48 sites of Ni and 12 of 44 of Ir, against 4% of all others.", "At Fe, a coarser mesh of k-points may change the gradient by up to a quarter, or by 0.04 × 10²¹ V/m² where it is small.", "The gradients are those of the magnetic state, whose order, uneven filling of the orbitals or slight distortion can give a site a gradient or an asymmetry that the structure's symmetry forbids. Where it makes a site's atoms differ, the largest is given. Vzz runs from −1.75 to +1.72 at Ir2. An NQR line leaves out the hyperfine field of that order, which would split it."]}, "run_times": {"this_property": ["Our DFT code, r²SCAN single point with electric field gradients (16 atoms, 816 k-points, spin-polarised, 800 eV cutoff): 3.0 min on 32 vCPUs (AMD EPYC).", "Our DFT code, r²SCAN single point with electric field gradients (16 atoms, 432 k-points, spin-polarised, 800 eV cutoff): 4.2 min on 16 vCPUs (Intel Xeon).", "Our DFT code, r²SCAN single point (16 atoms, 1,080 k-points, spin-polarised): 3.0 min on 16 vCPUs (Intel Xeon).", "Together these used 3.5 vCPU-hours."]}}